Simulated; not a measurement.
{"step": "SiCl2F* → SiClF* + Cl*", "face": "tetragonal MoSi₂(110)", "about": "Part of a network of reactions for the thermal atomic layer deposition of MoSi2 on itself. The slab was cut from the crystal at rev-vdW-DF2's lattice (a = 3.215, c = 7.867 Å), and is 6.8 Å thick, with its lowest 50% of atoms held and Mo and Si outermost. In rev-vdW-DF2 its surface energy is 8% above that of the lowest face that was tried, (112), at chemical potentials midway between those of the film's equilibria with its two neighbouring solids. In rev-vdW-DF2's tests of this slab with Cl, CO and an adatom, a finer k-mesh than the energies' moved an energy of adsorption by up to 0.005 eV (0.2%), a wider cell (where the site was the same) by 0.007 eV (0.3%), and more held layers by 0.04 eV (2.1%), where the percentages are of those energies' mean size. The film is taken to be this form of the crystal, though it may grow in another, or be amorphous.", "method": "Plane-wave PAW DFT in our DFT code. rev-vdW-DF2 made the structures and vibrations, from starts that learned potentials proposed, and r²SCAN+rVV10, optB88-vdW and RPBE are single points on those structures. optB88-vdW is close kin to rev-vdW-DF2, so their agreement shows little, and RPBE has no dispersion, so it binds large fragments too weakly. A star marks what is adsorbed. Each fragment is alone in its cell on a clean face, where a film that grows is crowded and rough. Energies are electronic, with no zero-point energy unless they say so. The slab is Mo28Si56, with its lowest 42 atoms held, in a cell of 1.25 nm² by 22.5 Å, with a dipole correction. Its k-mesh is 2×2 shifted for structures and 3×3 for energies, which are extrapolated from a Gaussian smearing of 0.2 eV. Each energy had a search for lower electronic states. rev-vdW-DF2's also tested for a magnet, and the other methods have spin only where it found one. Wavenumbers are with the slab held still, so by the reduced mass the stretch of a bond to one of its atoms is too low, by up to about half where that atom is much the lighter. Reactants and products are each at their lowest found, and apart, from runs that aren't among those timed here. Atoms count as bonded within 1.22 times the sum of their covalent radii plus 0.1 Å, and hollows of different stacking aren't told apart.", "search": "The learned potential PET-MAD began 18 scans and 40 guesses with the bonds half made, and refined the lowest, which it also tried at 24 other places. Another learned potential climbed from 32 copies of the lowest tops. DFT tried 3 of the lowest paths, and a lower one may exist. Moves between sites and conformers are taken to be faster than the step. One calculator jumped between all these structures, which is the likely cause of any warning on its trajectory's energy.", "known_errors": ["Against 15 barriers of small molecules on Ru, Rh, Ir and NiAl, derived from measurements (three are those of functionals that match molecular beams, one of them RPBE), the mean absolute error was 0.41 eV (46% of the mean size) in rev-vdW-DF2, 0.50 (55%) in r²SCAN+rVV10, 0.35 (39%) in optB88-vdW and 0.16 (18%) in RPBE. On average rev-vdW-DF2 put the 7 from the gas 0.56 eV (77%) too low, the 5 splittings on the surface 0.29 eV (31%) too low and the 3 recombinations 0.28 eV (22%) too high. In rev-vdW-DF2, 29 differences between them of over 0.2 eV (0.87 on average) were 58% off, and 86% had the right sign. So rev-vdW-DF2 missed our pass mark (0.2 eV and 25%, with differences under 50% off and 85% right in sign). RPBE met it. Trends between faces are barely tested. No measured case had a halogen, a precursor or a large ligand, or was on Mo or a silicide.", "A random 162 steps were searched again on PET-MAD alone, about three times as hard and from another seed. In rev-vdW-DF2 its top was over 0.1 eV lower (about 14% of a typical barrier) in 24, and that much higher in 11. Only 10 of the lower ones were converged saddles that lead to the products, and those were at most 0.5 eV lower.", "As a test of the program alone, VASP made r²SCAN+rVV10 single points on the same structures for 1099 steps of smaller fragments without spin. Its barriers differed from our DFT code's by a mean 0.004 eV (0.6% of their mean size), and by at most 0.03."], "outcome": "The top is a saddle that was converged on DFT's forces, with a negative curvature along its mode. DFT relaxations from its two sides gave the structures before and after it. Those could stop at 0.05 eV/Å, so either may be a shelf and no true minimum.", "top_above_the_reactants_eV": {"rev-vdW-DF2": 0.07, "r²SCAN+rVV10": 0.02, "optB88-vdW": 0.02, "RPBE": -0.13, "range": "0.20 eV, of values near zero (0.05 eV without RPBE)"}, "reaction_energy_eV": {"rev-vdW-DF2": -0.1, "r²SCAN+rVV10": -0.25, "optB88-vdW": -0.11, "RPBE": -0.24, "range": "0.15 eV, 86% of their mean size (0.15 eV without RPBE)", "signs": "agree"}, "rates": {"about": "By transition-state theory, at kT/h over the highest in free energy of the top and the two sides, with no tunnelling, diffusion or count of equivalent paths. Where two fragments meet, a constant is per site, and is to be multiplied by both coverages. The adsorbate's atoms vibrate harmonically on a rigid slab, with imaginary modes and those under 50 cm⁻¹ raised to that, which understates the entropy of what is loosely bound.", "°C": [200, 300, 400], "forward": {"rev-vdW-DF2_zero_point_change_to_the_top_eV": -0.01, "rev-vdW-DF2_prefactor_over_the_top_at_300_°C_per_s": "1.3e+13", "log10_rate_constant_per_s": {"rev-vdW-DF2": [12.5, 12.6, 12.7], "r²SCAN+rVV10": [12.9, 13.0, 13.0], "optB88-vdW": [12.9, 13.0, 13.0], "RPBE": [13.0, 13.1, 13.1], "range": [0.5, 0.5, 0.4], "range_without_RPBE": [0.4, 0.4, 0.3]}}, "backward": {"rev-vdW-DF2_zero_point_change_to_the_top_eV": -0.01, "rev-vdW-DF2_prefactor_over_the_top_at_300_°C_per_s": "7.0e+12", "log10_rate_constant_per_s": {"rev-vdW-DF2": [11.2, 11.5, 11.7], "r²SCAN+rVV10": [10.1, 10.6, 10.9], "optB88-vdW": [11.6, 11.8, 12.0], "RPBE": [10.2, 10.7, 11.1], "range": [1.5, 1.2, 1.1], "range_without_RPBE": [1.5, 1.2, 1.1]}}}, "in_rev-vdW-DF2": {"apart": {"SiCl2F*": "Si to 1 Mo and 1 Si; Cl to 1 Mo (×2)", "Cl*": "Cl to 1 Mo", "SiClF*": "Si to 2 Mo and 2 Si; Cl to 1 Mo"}, "along_the_path": {"before": {"eV_against_the_top_on_the_structures_mesh": -0.03, "parting_Si2–Cl3_Å": 2.44, "bonded": "Si to 1 Mo; Cl to 1 Mo"}, "top": {"eV_against_the_top_on_the_structures_mesh": 0.0, "parting_Si2–Cl3_Å": 2.92, "bonded": "Si to 1 Mo; Cl to 1 Mo"}, "after": {"eV_against_the_top_on_the_structures_mesh": -0.06, "parting_Si2–Cl3_Å": 3.85, "bonded": "Si to 1 Mo; Cl to 1 Mo"}}, "at_the_top": {"bonds_to_the_slab_Å": {"Si2–Mo(s)": [2.42], "Cl3–Mo(s)": [2.5]}, "own_bonds_Å": {"F1–Si2": 1.61, "Si2–Cl4": 2.08}, "bader_charge_e": -0.62, "bader_charges_e": {"F1": -0.86, "Si2": 1.56, "Cl3": -0.59, "Cl4": -0.73}, "work_function_eV": {"clean": 4.45, "with_it": 5.12}, "d_band_centre_of_the_bonded_atoms_when_clean_eV": -0.11, "largest_move_of_a_slab_atom_Å": 0.14, "wavenumbers_cm-1": "66i 30 46 63 100 134 176 179 244 286 512 827", "structure_Å": "F1 0.00 0.00 3.28; Si2 1.20 -0.30 2.24; Cl3 1.66 2.59 2.34; Cl4 2.84 -0.56 3.50; Mo(s) 1.01 -0.98 -0.07; Mo(s) 1.84 3.37 -0.03"}}, "notes": ["In RPBE the top lies below the reactants or the products, so the barrier is only the rise to the higher of those."], "run_times": ["a search for a fragment's poses with the learned potential PET-MAD (88 atoms): 649 s on 16 vCPUs (Intel Xeon).", "a search for a step's saddles with the learned potential PET-MAD (88 atoms): 696 s on 16 vCPUs (AMD EPYC).", "rev-vdW-DF2 search for a saddle and its ends in our DFT code, with the learned potential PET-MAD choosing the steps (88 atoms): 529 s on 16 vCPUs (AMD EPYC).", "rev-vdW-DF2 relaxation of a slab in our DFT code (84 atoms): 23 s on 16 vCPUs (AMD EPYC).", "rev-vdW-DF2 single point on a slab in our DFT code, with a search for lower electronic states, 3 runs (84 to 88 atoms): 35 to 324 s each on 16 vCPUs (AMD EPYC, Intel Xeon).", "r²SCAN+rVV10 single point on a slab in our DFT code, with a search for lower electronic states, 2 runs (84 to 88 atoms): 143 to 251 s each on 16 vCPUs (AMD EPYC, Intel Xeon).", "optB88-vdW single point on a slab in our DFT code, with a search for lower electronic states, 2 runs (84 to 88 atoms): 63 to 125 s each on 16 vCPUs (Intel Xeon).", "RPBE single point on a slab in our DFT code, with a search for lower electronic states, 2 runs (84 to 88 atoms): 35 to 101 s each on 16 vCPUs (Intel Xeon).", "searches for saddles and their ends with a learned potential, and not DFT (88 atoms): 16 s on one shared H100.", "rev-vdW-DF2 force constants of an adsorbate by finite differences in our DFT code (88 atoms): 876 s on 16 vCPUs (Intel Xeon)."]}